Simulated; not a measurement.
{"formula": "BaLaPt10", "space_group": "Pmmm", "property": "relaxed structure and formation energy", "method": {"name": "r²SCAN", "program": "our DFT code", "known_error": "On alloys and other crystals with few anions or none in our tests, it missed measured formation enthalpies by 0.05 eV per atom and volumes by 1.5% on average. Its competing phases and elements may have used any of our builds. Put on one zero, their energies agreed within 0.13 meV per atom in nine of ten, but about one magnetic run in fifty ended in another state."}, "notes": ["A learned potential took the relaxation's first steps, and DFT finished it. No distortion of lower symmetry was looked for, except any that an order of spins or orbitals brings, so the crystal may be unstable against one.", "The values with spin–orbit coupling rest on a further run, with no atom moved. All the others leave it out. In our tests on six compounds, our DFT code and VASP differed by 0.01 eV per atom on average in the coupling's effect on the formation energy.", "The hull is built from a list of measured and predicted phases of these elements, in the same method. Most of those were relaxed by a learned potential and then loosely by DFT, which in a few left the potential's cell as it was.", "In our tests the cohesive energies of 22 transition metals missed by 0.4 eV per atom on average, and a compound carries its elements' errors in proportion.", "The states at the Fermi level are averaged over about 0.1 eV.", "A label such as Pt1 counts that element's sites, in the structure's order.", "The formation energy is relative to bcc Ba, double hcp La and fcc Pt.", "Our list of phases has no other structure of this formula, so none was compared."], "values": {"formation_energy_eV_per_atom": -0.702, "energy_above_hull_meV_per_atom": 0, "cohesive_energy_eV_per_atom": 5.93, "band_gap_eV": 0.0, "states_at_fermi_level_per_eV_per_atom": 0.65, "unenhanced_sommerfeld_coefficient_mJ_per_K2_per_mol_of_atoms": 1.53, "density_g_per_cm3": 16.2, "volume_Å3_per_atom": 19.03, "magnetic_order": "none", "formation_energy_with_spin_orbit_eV_per_atom": -0.671, "band_gap_with_spin_orbit_eV": 0.0, "states_at_fermi_level_with_spin_orbit_per_eV_per_atom": 0.65, "dimensions_of_bonding": 3, "is_polar": false, "nearest_neighbours_Å": {"Pt–Pt": 2.67, "La–Pt": 3.12, "Ba–Pt": 3.2}, "neighbours": {"Ba": "18 Pt at 3.20 to 3.55 Å", "La": "18 Pt at 3.12 to 3.51 Å", "Pt1": "8 Pt (4 at 2.67 and 4 at 2.71 Å) and 4 La at 3.51 Å [icosahedron]", "Pt2": "8 Pt (4 at 2.73 and 4 at 2.79 Å) and 4 Ba at 3.51 Å [icosahedron]", "Pt3": "9 Pt (6 at 2.67 to 2.70 and 3 at 3.09 to 3.17 Å), 2 La at 3.16 Å and 1 Ba at 3.22 Å", "Pt4": "9 Pt (6 at 2.69 to 2.73 and 3 at 3.17 to 3.28 Å), 1 La at 3.12 Å and 2 Ba at 3.20 Å", "Pt5": "8 Pt at 2.69 to 2.79 Å, 2 La at 3.46 Å and 2 Ba at 3.55 Å [icosahedron]"}, "lowest_mixture_of_other_formulas": [{"formula": "BaPt5", "space_group": "P6/mmm", "share_of_atoms": 0.5, "formation_energy_eV_per_atom": -0.566, "structure_is_from": "the Materials Project"}, {"formula": "LaPt5", "space_group": "P6/mmm", "share_of_atoms": 0.5, "formation_energy_eV_per_atom": -0.83, "structure_is_from": "the Materials Project"}], "energy_above_that_mixture_meV_per_atom": -4}, "structure": {"cell": {"a": 4.357, "b": 5.503, "c": 9.524}, "sites": [["Ba", "1a", 0, 0, 0], ["La", "1g", 0, 0.5, 0.5], ["Pt", "1d", 0.5, 0, 0.5], ["Pt", "1f", 0.5, 0.5, 0], ["Pt", "2q", 0, 0, 0.3379], ["Pt", "2r", 0, 0.5, 0.1724], ["Pt", "4v", 0.5, 0.2532, 0.256]], "relaxed_in": "r²SCAN", "before_relaxation": {"source": "a calculated one from the Alexandria database", "space_group": "Pmmm", "cell": {"a": 4.393, "b": 5.554, "c": 9.579}, "sites": [["Ba", "1a", 0, 0, 0], ["La", "1g", 0, 0.5, 0.5], ["Pt", "1d", 0.5, 0, 0.5], ["Pt", "1f", 0.5, 0.5, 0], ["Pt", "2q", 0, 0, 0.3382], ["Pt", "2r", 0, 0.5, 0.1733], ["Pt", "4v", 0.5, 0.2533, 0.2564]]}}, "notes_on_the_results": {"notes": ["The relaxed crystal is itself among the listed phases, one from Alexandria.", "No lower state came from starting with parallel spins."]}, "run_times": {"relaxation_and_ground_state": ["The learned potential PET-MAD, first guess at the structure, which DFT may not use (12 atoms): 9 s on 4 vCPUs (AMD EPYC).", "Our DFT code, r²SCAN single point, 4 runs (12 atoms): from 18 s (48 k-points, spin-polarised) to 35 s (144 k-points, spin-polarised, light settings) on 4 vCPUs (AMD EPYC), summing to 1.7 min.", "Our DFT code, r²SCAN single point (12 atoms, 392 k-points): 11 s on 16 vCPUs (AMD EPYC).", "Our DFT code, r²SCAN relaxation, 2 runs (12 atoms): 10 s (180 k-points, 5 steps) and 17 s (392 k-points, 4 steps) on 16 vCPUs (AMD EPYC).", "Our DFT code, r²SCAN single point with band energies (12 atoms, 210 k-points, bands at 192 k-points): 20 s on 16 vCPUs (AMD EPYC).", "Our DFT code, r²SCAN single point with density of states (12 atoms, 96 k-points, 768-point k-mesh for the density of states): 19 s on 16 vCPUs (AMD EPYC).", "Our DFT code, r²SCAN+SOC single point with density of states (12 atoms, 96 k-points, 768-point k-mesh for the density of states): 50 s on 16 vCPUs (AMD EPYC).", "Together these used 41 vCPU-minutes."]}}